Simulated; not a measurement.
{"formula": "BaCa2Y6O12", "space_group": "P-6", "property": "effective masses", "method": {"name": "r²SCAN without spin–orbit coupling or phonons, as the bare bands' conductivity masses, averaged over each edge's carriers at 300 K", "program": "The DFT code and BoltzTraP2 26.3.1", "known_error": "We have no test on bands as narrow as its holes', whose masses depend strongly on the functional, and whose real carriers often hop as small polarons, while in our tests the electrons' masses of 12 semiconductors were 8% off HSE06's."}, "notes": ["A carrier's mass is the harmonic mean over directions.", "The distance to the next band is the least at one k-point, among the states within 0.1 eV of the edge.", "The remaining notes are on the crystal's structure and ground state.", "The gap in r²SCAN is typically 20 to 30% too narrow, by our tests."], "structure": {"cell": {"a": 10.207, "c": 3.379}, "sites": [["Ba", "1a", 0, 0, 0], ["Ca", "1c", "1/3", "2/3", 0], ["Ca", "1f", "2/3", "1/3", 0.5], ["Y", "3j", 0.0008, 0.3481, 0], ["Y", "3k", 0.3471, 0.3467, 0.5], ["O", "3j", 0.1125, 0.8051, 0], ["O", "3j", 0.5288, 0.3922, 0], ["O", "3k", 0.1315, 0.5261, 0.5], ["O", "3k", 0.2777, 0.0985, 0.5]], "relaxed_in": "r²SCAN", "starting_structure": "a calculated one from the Materials Project"}, "values": {"electron_mass_mₑ": 0.75, "electron_masses_by_direction_mₑ": {"in the ab plane": 4.0, "along c": 0.29}, "electron_density_of_states_mass_mₑ": 1.3, "effective_density_of_conduction_states_at_300_K_per_cm3": 3.9e+19, "conduction_bottom_at": "Γ", "distance_to_the_next_conduction_band_eV": 1.02, "hole_mass_mₑ": 6.0, "hole_masses_by_direction_mₑ": {"in the ab plane": 5.6, "along c": 7.0}, "hole_density_of_states_mass_mₑ": 10, "effective_density_of_valence_states_at_300_K_per_cm3": 8.5e+20, "valence_top_at": "Γ", "distance_to_the_next_valence_band_eV": 0.0}, "ground_state": {"method": "r²SCAN", "program": "dft", "energy_above_hull_meV_per_atom": 39, "magnetic_order": "none"}, "notes_on_the_results": {"notes": ["Two bands meet at the valence top."]}, "run_times": {"this_property": ["r²SCAN single point with band energies, 6 runs (21 atoms, 63 k-points): from 17 s (bands at 28 k-points) to 53 s (bands at 320 k-points) on 16 vCPUs (AMD EPYC), summing to 3.9 min.", "BoltzTraP2, band interpolation and Boltzmann transport (21 atoms, 9 bands, 456 irreducible k-points): 27 s on 4 vCPUs (AMD EPYC).", "Together these used 65 vCPU-minutes."]}}